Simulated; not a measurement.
{"formula": "Cd3(AsO4)2", "space_group": "P2_1/c", "property": "point defect", "of": {"defect": "N on O's site", "site": ["O", "4e", 0.0787, 0.5669, 0.6697]}, "method": {"name": "HSE06 supercell at one k-point, with the atoms held where r²SCAN left them after a search in PBEsol, and corrected for its size", "program": "VASP 6.6.1, with our DFT code for the band gap and the permittivities, and pydefect 0.10.1 for the correction"}, "notes": ["The remaining notes are on the crystal's structure and ground state.", "The gap of an oxide of Zn, Cd, In or tetravalent Sn in r²SCAN is often half the real one."], "caution": "Some of these results are doubtful; see the notes after them.", "structure": {"cell": {"a": 9.283, "b": 12.048, "c": 6.634, "beta": 98.36}, "sites": [["Cd", "4e", 0.0513, 0.1165, 0.1557], ["Cd", "4e", 0.2817, 0.0809, 0.666], ["Cd", "4e", 0.356, 0.692, 0.6305], ["As", "4e", 0.082, 0.6366, 0.8922], ["As", "4e", 0.3931, 0.0877, 0.187], ["O", "4e", 0.0764, 0.2043, 0.5972], ["O", "4e", 0.0787, 0.5669, 0.6697], ["O", "4e", 0.1204, 0.5624, 0.1089], ["O", "4e", 0.2115, 0.7345, 0.8759], ["O", "4e", 0.2644, 0.0761, 0.9812], ["O", "4e", 0.2921, 0.1341, 0.3617], ["O", "4e", 0.47, 0.5383, 0.7518], ["O", "4e", 0.477, 0.6813, 0.3457]], "relaxed_in": "r²SCAN", "starting_structure": "a measured one from the Crystallography Open Database"}, "values": {"host_band_gap_eV": 3.5, "stable_charges": [3, 2, 0, -1], "further_charges_may_be_stable": true, "transition_levels": [{"charges": "+3/+2", "above_valence_band_eV": 1.1, "below_conduction_band_eV": 2.41}, {"charges": "+2/0", "above_valence_band_eV": 1.66, "below_conduction_band_eV": 1.85}, {"charges": "0/-1", "above_valence_band_eV": 2.08, "below_conduction_band_eV": 1.43}]}, "ground_state": {"method": "r²SCAN", "program": "our DFT code", "energy_above_hull_meV_per_atom": 0, "magnetic_order": "none"}, "notes_on_the_results": {"notes": ["Charges from +3 to −1 were calculated, in a supercell of 104 atoms whose images lie 10.6 Å apart. There, at one mean-value k-point, away from Γ, VASP relaxed 20 defect structures with PBEsol, and then, with r²SCAN, the best at each charge that the defect held. A relaxation stops, often at its first step in the second functional, once it is predicted to gain under 4 meV more in the first or 8 meV in the second, and that gain is counted. One that runs out of steps may have up to 50 meV left. The size correction (after Kumagai and Oba) uses a static permittivity of 10.3 to 11.6 by axis. Of three sites it is on the one that is lowest at a charge of −1, by 0.15 and 0.19 eV in PBEsol. Its other charges were started only there, and on another site its levels may differ. Of the eight sites that O has, only three were calculated.", "VASP then ran HSE06 on five of the defect's structures and on the perfect cell, with the atoms held. Those are the states that were stable in r²SCAN or might become so, and the hybrid hasn't tested any other charge. The valence-band top is the perfect cell's highest level, moved by r²SCAN's step from its k-point to the true top, and the gap of 3.5 eV is HSE06's by our DFT code.", "As the Fermi level rises through the gap, the defect's charge goes from +3 to +2, then 0, then −1. (+3/+2) lies 1.10 eV above the valence-band top and 2.41 eV below the conduction-band bottom. (+2/0) lies 1.66 eV above the valence-band top and 1.85 eV below the conduction-band bottom. It takes more than one electron at once (negative U), and there the charge +1 lies 0.71 eV higher. (0/−1) lies 2.08 eV above the valence-band top and 1.43 eV below the conduction-band bottom.", "Counting from the valence-band top, the study from r²SCAN's energies, in the same gap, has (+3/+2) at 1.16 eV; (+2/0) at 1.52 eV; (0/−1) at 2.09 eV.", "At a charge of −1, it has 1 As at 1.75 Å and 2 Cd at 2.20 to 2.30 Å, where O had 1 As at 1.69 Å and 2 Cd at 2.22 to 2.39 Å. At a charge of 0, with one unpaired electron and 83% of the atoms' spin on one N, it has 1 As at 1.78 Å and 2 Cd at 2.18 to 2.30 Å, where O had 1 As at 1.69 Å and 2 Cd at 2.22 to 2.39 Å. At a charge of +2, with one unpaired electron and 90% of the atoms' spin on one O and one N, it has 1 O at 1.29 Å and 1 As at 1.88 Å, where O had 1 As at 1.69 Å and 1 Cd at 2.22 Å (of which 1 Cd is now 2.45 Å away), and one O atom has moved 1.6 Å towards the defect's site. At a charge of +3, it has 1 O at 1.18 Å, where O had 1 As at 1.69 Å and 1 Cd at 2.22 Å (of which 1 Cd is now 3.01 Å away and 1 As is now 2.06 Å away), and lies 0.7 Å off the site, and one O atom has moved 1.2 Å towards the defect's site.", "At a charge of +2, HSE06 leaves a force of 0.7 eV/Å, net of any in the perfect cell, on an atom, so that state might gain up to some tenths of an eV by relaxing.", "No charge more positive than +3 was calculated, though it may reach one, so a level may be missing. Only the nearest neighbours are listed, so longer bonds may be left out.", "HSE06 often makes so wide a gap too narrow, by a few tenths of an eV or, in the widest, by over 2 eV, so levels may lie further from one edge or both than is given, and one just inside the true gap may be missed."], "on_the_method": {"known_error": "Only two deep acceptors' levels were checked, which were 0.06 and 0.13 eV deeper than measured."}}, "run_times": {"this_property": ["Our DFT code, r²SCAN single point (52 atoms, 12 k-points): 28 s on 4 vCPUs (AMD EPYC).", "Our DFT code, HSE06 single point with band energies (52 atoms, 12 k-points, bands at 1 k-point): 5.1 min on 32 vCPUs (AMD EPYC).", "Our DFT code, r²SCAN single point with band energies (52 atoms, 45 k-points, bands at 4 k-points): 31 s on 16 vCPUs (AMD EPYC).", "Our DFT code, r²SCAN DFPT Γ-point phonons, permittivity and Born charges with their ground state (52 atoms, 24 k-points, further k-points of its own for the field's response): 10 min on 16 vCPUs (AMD EPYC).", "pydefect, finite-size charge corrections, 26 runs: 2 to 3 s each on 4 vCPUs (AMD EPYC), summing to 67 s.", "Its runs, timed or not, include those on the perfect crystal, and the semilocal search for the defect's structures."]}}